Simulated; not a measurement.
{"property": "XPS core-level shifts at a defect", "host": "4H-SiC", "formula": "SiC", "space_group": "P6_3mc", "defect": "Cl on a site of C next to Si on a site of C", "symbol": "Cl_C–Si_C(+3)", "charge": 3, "series": ["Core-level shifts of Cl in 4H-SiC", "Core-level shifts of the host's atoms around a guest on a site of C next to Si on a site of C in 4H-SiC"], "method": "Every value is calculated by DFT, and not measured, in the plane-wave PAW program VASP 6.6.1. The cell has 160 sites, on a lattice from r²SCAN in our DFT code, with one mean-value k-point, a cutoff of 410 eV and the PAW files C, Cl_GW and Si_GW. The start is the lowest state of this charge in an earlier search of many sites, shapes and spins, in r²SCAN and HSE06. Its relaxation is in the meta-GGA r²SCAN, as a closed shell. That state's bonds, charges and core levels are used to choose at most three atoms, within 5.5 Å of the defect. On that structure, r²SCAN, the screened hybrid HSE06 and the GGA PBEsol give each one's binding energy as the difference of two total energies (ΔSCF), without and with a whole core hole. Its electron leaves the cell, the valence electrons relax, and the atoms and the other core electrons are held. The hole has no spin, and there is no spin–orbit coupling. Such an energy holds a constant of the PAW file, so only its shift is given, from a reference in the same supercell. Our own code aligns each cell with the perfect one by its far atoms' core levels, and takes out the potential of a charged defect's images, as Kumagai and Oba's point charges (Phys. Rev. B 89, 195205) in the crystal's calculated static permittivity. Bader charges are from critic2, with the smooth valence density summed in the whole density's basins, so they can differ from all-electron ones. The warm-ups start from neutral atoms' density, which in a charged cell draws a harmless warning from VASP's mixer (BRMIX).", "definitions": "A positive shift is to a higher binding energy. It's that between two peaks of one sample, with one Fermi level, in the limit of few defects. A defect that moves the Fermi level also moves all the peaks together, which isn't counted. A charged defect's own potential is counted, with no screening by free carriers or by a nearby defect of the other sign. The initial-state part is from the Kohn–Sham core level in the ground state, and the screening part is the rest, which is negative where the electrons screen the hole better than at the reference. The final state is the one that an SCF with a closed shell reached, and there are no satellites, widths or intensities. Few atoms lie beside a dilute defect, so a shift doesn't show that its peak could be seen. A small v is a vacancy.", "lab_check": "This method missed its lab check, whose mark was a mean miss of 25%. On 36 shifts of a host's atom with one or two known bonds changed, r²SCAN's mean miss was 0.63 eV, or 56% of the measured shifts' mean size (59% in HSE06 and 52% in PBEsol). Of the 34 that were measured at 0.3 eV or more, it gave 33 the right sign and 1 almost no shift, but it gave the smaller shift of Si–H in silicon the wrong sign. All are lines of O, C, Si, Ge or As, so no metal's line was checked, and none was measured at a lone defect in a bulk crystal. They are of the same bond at a surface, at an interface or in a film, where its strain, screening and charge differ. Our shift was too large in 13 of the 14 where our defect was charged (mostly O–H), and too small in 15 of the 22 where it was neutral. On 6 shifts between two forms of a guest, mostly in heavily doped or implanted samples, r²SCAN's mean miss was 2.55 eV (89%), with every sign right. Most of that miss is from two shifts in SiO₂ between forms of opposite charge, which it made about 2.5 times too large.", "known_error": "In our tests in r²SCAN, a cell about twice as large moved 35 shifts at 16 charged defects by a mean 0.02 eV (1.5% of their mean size) and at most 0.08, and 12 shifts at 6 neutral ones by a mean 0.04 eV (6%) and at most 0.15, at a deep defect in silicon. A cutoff of 600 eV with harder PAW files for the light elements moved 20 shifts by a mean 0.01 eV (0.7%). Like atoms' core levels in the perfect cells differ by up to 0.04 eV, and mostly by under 0.01, so a shift of under 0.1 eV means little. Searching 61 defects again, with three times the random moves, found a lower state at 7 of their 183 stable charges (4%).", "notes": ["In our tests on a few gas molecules, the frozen core of this PAW file for Si made Si 2p shifts about 10% larger than all-electron ΔSCF's in PySCF with bonds to F or Cl, and about 20% with bonds to O."], "lines": [{"line": "Cl 2p", "atom": "Cl2", "which": "the defect's own Cl", "neighbours_in_r²SCAN": "4 Si at 2.24 to 2.38 Å", "against": "the line of Cl_C(+3) in the same crystal", "shift_eV": {"r²SCAN": -0.13, "HSE06": -0.12, "PBEsol": -0.13}, "agreement_between_methods": "The three methods agree on the sign. They span 0.01 eV, or 8% of their mean size.", "parts_in_r²SCAN_eV": {"initial_state": -0.09, "screening": -0.04}, "alignment_and_images_included_in_r²SCAN_eV": 0.03, "reference_sites_in_r²SCAN": [{"neighbours": "4 Si at 2.28 to 2.38 Å", "Bader_charge_e": -0.92}]}, {"line": "Si 2p", "atom": "Si1", "which": "part of the defect itself, on no site of Si's own or sharing one", "neighbours_in_r²SCAN": "4 Si at 2.12 to 2.17 Å", "against": "the mean line of Si's sites in the perfect crystal", "shift_eV": {"r²SCAN": -1.8, "HSE06": -1.75, "PBEsol": -1.53}, "agreement_between_methods": "The three methods agree on the sign. They span 0.27 eV, or 16% of their mean size.", "parts_in_r²SCAN_eV": {"initial_state": -1.51, "screening": -0.29}, "alignment_and_images_included_in_r²SCAN_eV": 1.09, "reference_sites_in_r²SCAN": [{"share": 0.5, "neighbours": "4 C at 1.88 to 1.89 Å", "Bader_charge_e": 2.74, "shift_from_the_mean_eV": -0.02}, {"share": 0.5, "neighbours": "4 C at 1.89 to 1.90 Å", "Bader_charge_e": 2.73, "shift_from_the_mean_eV": 0.02}]}, {"line": "C 1s", "atom": "C18", "which": "of the C at and around the defect, the one with the largest initial-state shift, which is on or near a site of its own, 3.2 Å from the nearest part of the defect", "neighbours_in_r²SCAN": "4 Si at 1.82 to 1.91 Å", "against": "the line of C on the same kind of site in the perfect crystal", "shift_eV": {"r²SCAN": 1.39, "HSE06": 1.4, "PBEsol": 1.35}, "shift_from_the_mean_line_of_all_its_sites_eV": {"r²SCAN": 1.36, "HSE06": 1.38, "PBEsol": 1.32}, "agreement_between_methods": "The three methods agree on the sign. They span 0.05 eV, or 4% of their mean size.", "parts_in_r²SCAN_eV": {"initial_state": 1.4, "screening": -0.01}, "alignment_and_images_included_in_r²SCAN_eV": 1.05, "reference_sites_in_r²SCAN": [{"is_this_atom's": true, "share": 0.5, "neighbours": "4 Si at 1.88 to 1.90 Å", "Bader_charge_e": -2.73, "shift_from_the_mean_eV": -0.03}, {"share": 0.5, "neighbours": "4 Si at 1.89 Å", "Bader_charge_e": -2.73, "shift_from_the_mean_eV": 0.03}]}], "structure_in_r²SCAN": {"shape": "One Si lies on a 4-fold site of C, with 4 Si at 2.12 to 2.17 Å. One Cl lies on a 4-fold site of C, with 4 Si at 2.24 to 2.38 Å. Those two atoms are 3.16 Å apart. The site of C that holds Si is of kind 2 of 2, which has 4 Si at 1.89 Å in the perfect crystal. The site of C that holds Cl is of kind 2 of 2, which has 4 Si at 1.89 Å in the perfect crystal.", "largest_force_eV_per_Å": 0.03, "triplet_above_the_closed_shell_at_this_structure_and_k_point_eV": 2.29, "nearest_and_most_shifted_atoms": {"columns": "atom, x, y and z (Å from the defect's middle), and initial-state shift (eV; C 1s, Cl 2p and Si 2p) from its own site in the perfect crystal, or for one of the defect's own atoms from its reference", "rows": ["Si1 -1.577 0.028 -0.012 -1.51", "Cl2 1.577 -0.027 0.013 -0.09", "Si3 -0.151 -1.237 0.918 +1.36", "Si4 -1.551 2.009 0.808 +0.53", "Si5 -1.561 -0.048 -2.159 +0.60", "Si6 -3.299 -1.043 0.770 +0.43", "Si7 3.383 -1.086 0.811 +1.96", "Si8 1.533 2.117 0.828 +2.00", "Si9 1.533 -0.028 -2.368 +2.03", "C10 3.100 0.875 -2.481 +1.28", "C11 4.647 -0.027 0.055 +1.24", "C12 -3.126 0.878 -2.530 +0.83", "C13 -3.116 2.691 0.060 +0.82", "C14 3.076 -2.715 0.054 +1.31", "C15 3.086 2.657 0.057 +1.32", "C16 1.528 -1.837 -2.490 +1.33", "C17 0.014 2.734 0.056 +1.35", "C18 1.527 1.767 2.617 +1.40", "Si19 1.552 -0.029 3.236 +1.34"]}, "references": {"Cl_C(+3)": "One Cl lies on a 4-fold site of C, with 4 Si at 2.28 to 2.38 Å. The site of C that holds Cl is of kind 2 of 2, which has 4 Si at 1.89 Å in the perfect crystal."}, "primitive_cell_Å": ["3.0779 0.0000 0.0000", "-1.5390 2.6655 0.0000", "0.0000 0.0000 10.0772"], "supercell_matrix": [[0, 4, 0], [2, -1, -1], [-5, -2, 0]], "nearest_image_Å": 12.3}, "run_times": ["r²SCAN relaxation in VASP, with core levels and a triplet's single point, 2 runs (160 atoms): 345 to 530 s each on 16 vCPUs (AMD EPYC).", "r²SCAN relaxation of the perfect cell in VASP, with core levels and Bader charges (160 atoms): 369 s on 16 vCPUs (AMD EPYC).", "r²SCAN single point in VASP, and its Bader charges in critic2, 3 runs (160 atoms): 228 to 294 s each on 16 vCPUs (AMD EPYC).", "r²SCAN single points without a core hole and with each, in VASP, from a semilocal warm-up, 4 runs (160 atoms): 379 to 752 s each on 16 vCPUs (AMD EPYC).", "HSE06 single point without a core hole, in VASP, from a semilocal warm-up, 3 runs (160 atoms): 651 to 749 s each on 16 vCPUs (AMD EPYC, Intel Xeon).", "HSE06 single point with a core hole, in VASP, from a semilocal warm-up, 8 runs (160 atoms): 397 to 755 s each on 16 vCPUs (AMD EPYC, Intel Xeon).", "PBEsol single points without a core hole and with each, in VASP, from a semilocal warm-up, 4 runs (160 atoms): 153 to 286 s each on 16 vCPUs (AMD EPYC).", "PBEsol single point without a core hole, in VASP, from a semilocal warm-up (160 atoms): 72 s on 16 vCPUs (AMD EPYC)."]}